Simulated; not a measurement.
{"pair": "Ne–Co", "atomic_numbers": [10, 27], "series": ["Short-range repulsion between Ne and another atom", "Short-range repulsion between Co and another atom"], "about": "The energy of two neutral atoms as they're pushed together, over that of the separate atoms in the same method. It sets how an ion scatters and slows in plasma etching, sputtering and implantation. Each value is that of the lowest electronic state found with the nuclei at rest. A real collision can be too fast to stay in that state, and can eject electrons, and in a solid the neighbours change the last few eV.", "method": "All-electron calculations in PySCF, spin-unrestricted, with scalar relativity (spin-free X2C), Gaussian nuclei, density fitting and no spin–orbit coupling. The basis is Dyall's uncontracted all-electron triple-zeta one, to which we added even-tempered diffuse functions, and d and f functions in its gaps. It has no counterpoise correction. Of the functionals, r²SCAN is the main one, and only ωB97M-V has a term for dispersion.", "search": "At each distance r²SCAN searched the spins and the numbers of filled σ, π, δ and φ orbitals, in the like double-zeta basis, with real orbitals and the symmetry C2v. It moved one electron at a time, tried the neighbouring distances' configurations and orbitals, and tried opposite spins on the two atoms. The other methods ranked up to twelve of its configurations within 2 eV of its lowest, in that basis. Its own lowest few and each of theirs were then run in the triple-zeta basis, where each method gives its lowest. They all start from r²SCAN's orbitals, so they can miss a state that it puts higher or lacks, as where Hartree–Fock would part the two spins further, or slide into another of the same symmetry. No solution's stability was tested, so one may be a saddle point, and too high. For each free atom, up to eight within 2 eV were run in every method. A d-block atom was also run from every high-spin filling of its s and d orbitals, and of their hybrids. Under about 100 eV, Hartree–Fock then made a like search of its own for the pair, and gives the lower of its two results. MP2 and CCSD(T) weren't run on that search's states.", "correlated_methods": "CCSD(T) is unrestricted MP2 in the triple-zeta basis, plus the difference between CCSD(T) and MP2 in the double-zeta one, without its highest empty orbitals. For the pair it's the lowest over the configurations that are lowest in r²SCAN, ωB97M-V or MP2. A run with an amplitude over 0.6 has broken down, and isn't counted, for the pair or for an atom. CCSD(T) also needs the same Hartree–Fock determinant in both bases. So under 100 eV it isn't given where a jump in the difference between their MP2 correlation energies suggests otherwise, as at about 0.2% of points. MP2 and CCSD(T) correlate the outer 35 of the 37 electrons, and are given only at distances where a gap still lies between those and the rest. In MP2 tests of four heavy pairs that freeze shallow shells, that raised the repulsion by up to 4% at 20 to 110 eV, and by up to 16% at a few eV.", "formulas": "ZBL, Kr–C and Molière aren't calculations of this pair. They're the general screened Coulomb formulas that simulators of sputtering and implantation use, with the last two on Firsov's screening length, as in SDTrimSP's manual (Mutzke et al., report IPP 2019-02).", "numerical_checks": "A sample of 89 pairs was searched again, about twice as widely. Atoms with open d shells are the hardest to search, and there is one such atom in 39 of those pairs, and two in 14. Of the sample's 1845 distances, the second search was over 0.05 eV lower at 5 (at worst by 0.08 eV, for Mg–La at 2.2 Å, or 4% of its energy of 2.11 eV), and the first at 4 (at worst by 0.12 eV, for Br–Zr at 2 Å, or 7.1% of its energy of -1.67 eV). At 24 test geometries of 12 pairs, a much finer grid, exact integrals on the same density, and dropping fewer nearly dependent functions each moved r²SCAN's repulsion by at most 0.004 eV, and at most 0.7%.", "lab_check": "This sort of pair hasn't been checked against measurements, which we have only for pairs of noble gases. Pairs of noble gases missed our check against 26 curves of 14 pairs, which were fitted to the scattering of fast beams between 1954 and 1974, and mostly come from one review (Leonas, Sov. Phys. Usp. 15, 266 (1973)). At the middles of those curves, from 0.4 to 78 eV, r²SCAN's closest approach is off by a mean 5.4% (the mark was 5%, the signed mean is +3.7% and the worst 13%), CCSD(T)'s by 5.4% and the ZBL formula's by 9.7%. In its changes between pairs, of a mean 0.61 Å, r²SCAN is off by 21% (the mark was a third), with the right sign in 219 of the 222 over 0.1 Å.", "doubts": ["CCSD(T) puts the free Co atom's configuration that is lowest in r²SCAN 0.6 eV over another. So the two methods' curves end in unlike atoms, and r²SCAN's last few eV are less sure, as are the formulas' errors against them.", "Some of these results are doubtful; see the notes after them."], "free_atoms_in_r²SCAN": {"Ne": {"spin": 0, "highest_filled_level_eV": -13.97}, "Co": {"spin": 3, "highest_filled_level_eV": -4.22}}, "energies_eV": [{"distance_Å": 0.15, "r²SCAN": 9276.2, "LDA": 9265.4, "PBE0": 9275.0, "ωB97M-V": 9278.4, "Hartree–Fock": 9280.0, "MP2": 9277.4, "CCSD(T)": 9277.2, "ZBL": 9251.9, "Kr–C": 9426.6, "Molière": 9038.1}, {"distance_Å": 0.2, "r²SCAN": 5265.0, "LDA": 5256.0, "PBE0": 5263.8, "ωB97M-V": 5266.5, "Hartree–Fock": 5266.0, "MP2": 5264.6, "CCSD(T)": 5264.3, "ZBL": 5351.9, "Kr–C": 5507.0, "Molière": 5311.5}, {"distance_Å": 0.25, "r²SCAN": 3295.4, "LDA": 3287.2, "PBE0": 3294.2, "ωB97M-V": 3296.8, "Hartree–Fock": 3295.9, "MP2": 3295.0, "CCSD(T)": 3294.6, "ZBL": 3360.3, "Kr–C": 3507.0, "Molière": 3427.2}, {"distance_Å": 0.3, "r²SCAN": 2223.2, "LDA": 2215.6, "PBE0": 2222.0, "ωB97M-V": 2224.5, "Hartree–Fock": 2224.2, "MP2": 2223.3, "CCSD(T)": 2222.9, "ZBL": 2229.0, "Kr–C": 2361.5, "Molière": 2357.1}, {"distance_Å": 0.35, "r²SCAN": 1525.1, "LDA": 1518.3, "PBE0": 1524.1, "ωB97M-V": 1526.1, "Hartree–Fock": 1527.7, "MP2": 1525.5, "CCSD(T)": 1525.5, "ZBL": 1539.6, "Kr–C": 1653.8, "Molière": 1696.9}, {"distance_Å": 0.4, "r²SCAN": 1044.1, "LDA": 1038.6, "PBE0": 1043.2, "ωB97M-V": 1044.8, "Hartree–Fock": 1045.5, "MP2": 1044.0, "CCSD(T)": 1044.0, "ZBL": 1097.5, "Kr–C": 1192.8, "Molière": 1263.2}, {"distance_Å": 0.45, "r²SCAN": 730.3, "LDA": 725.6, "PBE0": 729.6, "ωB97M-V": 731.0, "Hartree–Fock": 731.7, "MP2": 730.2, "CCSD(T)": 730.2, "ZBL": 802.6, "Kr–C": 880.4, "Molière": 964.1}, {"distance_Å": 0.5, "r²SCAN": 523.7, "LDA": 519.5, "PBE0": 523.3, "ωB97M-V": 524.3, "Hartree–Fock": 525.7, "MP2": 523.7, "CCSD(T)": 523.9, "ZBL": 599.4, "Kr–C": 662.3, "Molière": 749.9}, {"distance_Å": 0.6, "r²SCAN": 289.7, "LDA": 285.6, "PBE0": 289.5, "ωB97M-V": 290.3, "Hartree–Fock": 293.5, "MP2": 289.6, "CCSD(T)": 290.5, "ZBL": 351.6, "Kr–C": 392.4, "Molière": 472.4}, {"distance_Å": 0.7, "r²SCAN": 173.5, "LDA": 169.6, "PBE0": 173.5, "ωB97M-V": 174.3, "Hartree–Fock": 178.7, "MP2": 173.5, "CCSD(T)": 174.5, "ZBL": 217.1, "Kr–C": 244.0, "Molière": 308.7}, {"distance_Å": 0.8, "r²SCAN": 108.8, "LDA": 105.5, "PBE0": 108.9, "ωB97M-V": 109.5, "Hartree–Fock": 114.4, "MP2": 108.9, "CCSD(T)": 109.9, "ZBL": 139.3, "Kr–C": 157.5, "Molière": 206.8}, {"distance_Å": 0.9, "r²SCAN": 68.3, "LDA": 65.34, "PBE0": 68.56, "ωB97M-V": 69.06, "Hartree–Fock": 73.96, "MP2": 68.54, "CCSD(T)": 69.37, "ZBL": 92.06, "Kr–C": 104.7, "Molière": 141.0}, {"distance_Å": 1.0, "r²SCAN": 42.28, "LDA": 39.71, "PBE0": 42.6, "ωB97M-V": 43.02, "Hartree–Fock": 47.46, "MP2": 42.76, "CCSD(T)": 43.21, "ZBL": 62.3, "Kr–C": 71.29, "Molière": 97.42}, {"distance_Å": 1.1, "r²SCAN": 25.97, "LDA": 23.75, "PBE0": 26.3, "ωB97M-V": 26.64, "Hartree–Fock": 30.46, "MP2": 26.73, "CCSD(T)": 26.74, "ZBL": 42.99, "Kr–C": 49.44, "Molière": 68.01}, {"distance_Å": 1.2, "r²SCAN": 15.94, "LDA": 14.1, "PBE0": 16.34, "ωB97M-V": 16.44, "Hartree–Fock": 19.47, "MP2": 16.93, "CCSD(T)": 16.65, "ZBL": 30.17, "Kr–C": 34.81, "Molière": 47.89}, {"distance_Å": 1.3, "r²SCAN": 9.721, "LDA": 8.312, "PBE0": 10.13, "ωB97M-V": 10.18, "Hartree–Fock": 12.34, "MP2": 10.6, "CCSD(T)": 10.4, "ZBL": 21.49, "Kr–C": 24.8, "Molière": 33.95}, {"distance_Å": 1.4, "r²SCAN": 6.034, "LDA": 4.836, "PBE0": 6.444, "ωB97M-V": 6.469, "Hartree–Fock": 8.006, "MP2": 6.435, "CCSD(T)": 6.642, "ZBL": 15.52, "Kr–C": 17.84, "Molière": 24.22}, {"distance_Å": 1.5, "r²SCAN": 3.822, "LDA": 2.868, "PBE0": 4.236, "ωB97M-V": 4.261, "Hartree–Fock": 5.357, "MP2": 4.204, "CCSD(T)": 4.456, "ZBL": 11.34, "Kr–C": 12.94, "Molière": 17.36}, {"distance_Å": 1.6, "r²SCAN": 2.359, "LDA": 1.778, "PBE0": 2.768, "ωB97M-V": 2.92, "Hartree–Fock": 3.716, "MP2": 2.854, "CCSD(T)": 3.034, "ZBL": 8.388, "Kr–C": 9.447, "Molière": 12.5}, {"distance_Å": 1.8, "r²SCAN": 0.94, "LDA": 0.676, "PBE0": 1.325, "ωB97M-V": 1.459, "Hartree–Fock": 1.996, "MP2": 1.301, "CCSD(T)": 1.612, "ZBL": 4.732, "Kr–C": 5.113, "Molière": 6.559}, {"distance_Å": 2.0, "r²SCAN": 0.404, "LDA": 0.22, "PBE0": 0.757, "ωB97M-V": 0.844, "Hartree–Fock": 1.199, "MP2": 0.577, "CCSD(T)": 0.929, "ZBL": 2.77, "Kr–C": 2.811, "Molière": 3.484}, {"distance_Å": 2.2, "r²SCAN": 0.186, "LDA": 0.051, "PBE0": 0.483, "ωB97M-V": 0.515, "Hartree–Fock": 0.764, "MP2": 0.315, "CCSD(T)": 0.576, "ZBL": 1.674, "Kr–C": 1.564, "Molière": 1.869}, {"distance_Å": 2.4, "r²SCAN": 0.089, "LDA": -0.013, "PBE0": 0.3, "ωB97M-V": 0.307, "Hartree–Fock": 0.496, "MP2": 0.184, "CCSD(T)": 0.353, "ZBL": 1.038, "Kr–C": 0.879, "Molière": 1.011}, {"distance_Å": 2.6, "r²SCAN": 0.041, "LDA": -0.037, "PBE0": 0.18, "ωB97M-V": 0.175, "Hartree–Fock": 0.322, "MP2": 0.106, "CCSD(T)": 0.21, "ZBL": 0.658, "Kr–C": 0.497, "Molière": 0.551}], "closest_approach": {"about": "The turning point of a head-on collision with that energy in the centre-of-mass frame, by interpolating each method's energies.", "values": [{"energy_eV": 1, "distance_Å": {"r²SCAN": 1.786, "LDA": 1.72, "PBE0": 1.894, "ωB97M-V": 1.935, "Hartree–Fock": 2.079, "MP2": 1.863, "CCSD(T)": 1.971, "ZBL": 2.416, "Kr–C": 2.355, "Molière": 2.404}, "formulas'_errors_in_%_of_r²SCAN's_distance": {"ZBL": 35.3, "Kr–C": 31.9, "Molière": 34.6}, "of_the_methods_but_Hartree–Fock": {"spread_in_%_of_r²SCAN's_distance": 14.0, "against_ZBL": "all stop the atoms closer together"}}, {"energy_eV": 3, "distance_Å": {"r²SCAN": 1.55, "LDA": 1.491, "PBE0": 1.58, "ωB97M-V": 1.593, "Hartree–Fock": 1.664, "MP2": 1.587, "CCSD(T)": 1.603, "ZBL": 1.969, "Kr–C": 1.978, "Molière": 2.048}, "formulas'_errors_in_%_of_r²SCAN's_distance": {"ZBL": 27.0, "Kr–C": 27.6, "Molière": 32.1}, "of_the_methods_but_Hartree–Fock": {"spread_in_%_of_r²SCAN's_distance": 7.2, "against_ZBL": "all stop the atoms closer together"}}, {"energy_eV": 10, "distance_Å": {"r²SCAN": 1.294, "LDA": 1.265, "PBE0": 1.303, "ωB97M-V": 1.304, "Hartree–Fock": 1.348, "MP2": 1.312, "CCSD(T)": 1.309, "ZBL": 1.541, "Kr–C": 1.582, "Molière": 1.669}, "formulas'_errors_in_%_of_r²SCAN's_distance": {"ZBL": 19.1, "Kr–C": 22.2, "Molière": 28.9}, "of_the_methods_but_Hartree–Fock": {"spread_in_%_of_r²SCAN's_distance": 3.6, "against_ZBL": "all stop the atoms closer together"}}, {"energy_eV": 30, "distance_Å": {"r²SCAN": 1.07, "LDA": 1.055, "PBE0": 1.073, "ωB97M-V": 1.075, "Hartree–Fock": 1.103, "MP2": 1.075, "CCSD(T)": 1.076, "ZBL": 1.202, "Kr–C": 1.243, "Molière": 1.336}, "formulas'_errors_in_%_of_r²SCAN's_distance": {"ZBL": 12.3, "Kr–C": 16.2, "Molière": 24.9}, "of_the_methods_but_Hartree–Fock": {"spread_in_%_of_r²SCAN's_distance": 2.0, "against_ZBL": "all stop the atoms closer together"}}, {"energy_eV": 100, "distance_Å": {"r²SCAN": 0.818, "LDA": 0.811, "PBE0": 0.818, "ωB97M-V": 0.82, "Hartree–Fock": 0.831, "MP2": 0.819, "CCSD(T)": 0.821, "ZBL": 0.88, "Kr–C": 0.912, "Molière": 0.993}, "formulas'_errors_in_%_of_r²SCAN's_distance": {"ZBL": 7.5, "Kr–C": 11.4, "Molière": 21.4}, "of_the_methods_but_Hartree–Fock": {"spread_in_%_of_r²SCAN's_distance": 1.2, "against_ZBL": "all stop the atoms closer together"}}, {"energy_eV": 300, "distance_Å": {"r²SCAN": 0.594, "LDA": 0.591, "PBE0": 0.594, "ωB97M-V": 0.594, "Hartree–Fock": 0.596, "MP2": 0.594, "CCSD(T)": 0.594, "ZBL": 0.632, "Kr–C": 0.655, "Molière": 0.707}, "formulas'_errors_in_%_of_r²SCAN's_distance": {"ZBL": 6.4, "Kr–C": 10.4, "Molière": 19.1}, "of_the_methods_but_Hartree–Fock": {"spread_in_%_of_r²SCAN's_distance": 0.5, "against_ZBL": "all stop the atoms closer together"}}, {"energy_eV": 1000, "distance_Å": {"r²SCAN": 0.4059, "LDA": 0.4052, "PBE0": 0.4058, "ωB97M-V": 0.406, "Hartree–Fock": 0.4061, "MP2": 0.4059, "CCSD(T)": 0.4059, "ZBL": 0.4145, "Kr–C": 0.4286, "Molière": 0.443}, "formulas'_errors_in_%_of_r²SCAN's_distance": {"ZBL": 2.1, "Kr–C": 5.6, "Molière": 9.1}, "of_the_methods_but_Hartree–Fock": {"spread_in_%_of_r²SCAN's_distance": 0.2, "against_ZBL": "all stop the atoms closer together"}}, {"energy_eV": 3000, "distance_Å": {"r²SCAN": 0.2613, "LDA": 0.261, "PBE0": 0.2613, "ωB97M-V": 0.2614, "Hartree–Fock": 0.2614, "MP2": 0.2613, "CCSD(T)": 0.2613, "ZBL": 0.2633, "Kr–C": 0.2691, "Molière": 0.267}, "formulas'_errors_in_%_of_r²SCAN's_distance": {"ZBL": 0.7, "Kr–C": 2.9, "Molière": 2.2}, "of_the_methods_but_Hartree–Fock": {"spread_in_%_of_r²SCAN's_distance": 0.1, "against_ZBL": "all stop the atoms closer together"}}]}, "momentum_transfer_cross_section": {"about": "The classical scattering integral of 1 − cos θ over the impact area, at that energy in the centre-of-mass frame, by our own quadrature. A calculated curve counts only where it's positive, so the pair's attraction is left out. The nuclear stopping is the energy that the moving atom loses to one at rest, integrated over the impact area, and so is that area times half its loss in a head-on collision. It's for the elements' mean masses, and leaves out electronic stopping.", "values": [{"energy_eV": 100, "area_Å²": {"r²SCAN": 2.52, "LDA": 2.47, "PBE0": 2.52, "ωB97M-V": 2.53, "Hartree–Fock": 2.62, "MP2": 2.52, "CCSD(T)": 2.53, "ZBL": 2.97, "Kr–C": 3.2, "Molière": 3.77}, "formulas'_errors_in_%_of_r²SCAN's_area": {"ZBL": 17.9, "Kr–C": 26.9, "Molière": 49.6}, "nuclear_stopping": {"Ne on Co": {"energy_in_the_laboratory_eV": 134, "eV_Å²": {"r²SCAN": 128.0, "ZBL": 151.0}}, "Co on Ne": {"energy_in_the_laboratory_eV": 392, "eV_Å²": {"r²SCAN": 375.0, "ZBL": 442.0}}}}, {"energy_eV": 300, "area_Å²": {"r²SCAN": 1.4, "LDA": 1.39, "PBE0": 1.4, "ωB97M-V": 1.4, "Hartree–Fock": 1.42, "MP2": 1.4, "CCSD(T)": 1.41, "ZBL": 1.59, "Kr–C": 1.72, "Molière": 2.03}, "formulas'_errors_in_%_of_r²SCAN's_area": {"ZBL": 13.7, "Kr–C": 22.4, "Molière": 44.7}, "nuclear_stopping": {"Ne on Co": {"energy_in_the_laboratory_eV": 403, "eV_Å²": {"r²SCAN": 215.0, "ZBL": 244.0}}, "Co on Ne": {"energy_in_the_laboratory_eV": 1176, "eV_Å²": {"r²SCAN": 627.0, "ZBL": 713.0}}}}, {"energy_eV": 1000, "area_Å²": {"r²SCAN": 0.668, "LDA": 0.665, "PBE0": 0.667, "ωB97M-V": 0.668, "Hartree–Fock": 0.669, "MP2": 0.668, "CCSD(T)": 0.668, "ZBL": 0.724, "Kr–C": 0.778, "Molière": 0.869}, "formulas'_errors_in_%_of_r²SCAN's_area": {"ZBL": 8.4, "Kr–C": 16.4, "Molière": 30.1}, "nuclear_stopping": {"Ne on Co": {"energy_in_the_laboratory_eV": 1342, "eV_Å²": {"r²SCAN": 341.0, "ZBL": 369.0}}, "Co on Ne": {"energy_in_the_laboratory_eV": 3920, "eV_Å²": {"r²SCAN": 995.0, "ZBL": 1080.0}}}}, {"energy_eV": 3000, "area_Å²": {"r²SCAN": 0.308, "LDA": 0.308, "PBE0": 0.308, "ωB97M-V": 0.309, "Hartree–Fock": 0.308, "MP2": 0.308, "CCSD(T)": 0.308, "ZBL": 0.313, "Kr–C": 0.331, "Molière": 0.34}, "formulas'_errors_in_%_of_r²SCAN's_area": {"ZBL": 1.4, "Kr–C": 7.4, "Molière": 10.3}, "nuclear_stopping": {"Ne on Co": {"energy_in_the_laboratory_eV": 4027, "eV_Å²": {"r²SCAN": 472.0, "ZBL": 479.0}}, "Co on Ne": {"energy_in_the_laboratory_eV": 11761, "eV_Å²": {"r²SCAN": 1380.0, "ZBL": 1400.0}}}}]}, "electronic_states": {"about": "In r²SCAN. The screening is the energy as a share of the bare nuclei's repulsion. The spin is the excess of electrons with one spin over those with the other, or 2S. Where S² is well over S(S + 1), the determinant mixes several spin states, and its spin needn't be the true ground state's. Other methods' spins are given where their lowest configuration's differs. A dipole is positive if the second atom's end is. The next configuration's energy is over the lowest's, and is given only where one that was run lies within 1 eV. It has to differ in its numbers of σ, π, δ or φ electrons, or of doubly filled orbitals.", "values": [{"distance_Å": 0.15, "screening": 0.358, "electrons": "17 σ, 16 π, 4 δ", "spin": 1, "S²": 0.76, "highest_filled_level_eV": -7.32, "dipole_D": 0.47, "starts_tried": 5}, {"distance_Å": 0.2, "screening": 0.271, "electrons": "17 σ, 16 π, 4 δ", "spin": 1, "S²": 0.76, "highest_filled_level_eV": -7.32, "dipole_D": 1.02, "starts_tried": 6}, {"distance_Å": 0.25, "screening": 0.212, "electrons": "17 σ, 16 π, 4 δ", "spin": 1, "S²": 0.75, "highest_filled_level_eV": -6.69, "dipole_D": 1.15, "starts_tried": 6}, {"distance_Å": 0.3, "screening": 0.172, "electrons": "17 σ, 16 π, 4 δ", "spin": 1, "S²": 0.75, "highest_filled_level_eV": -5.9, "dipole_D": 0.97, "starts_tried": 6}, {"distance_Å": 0.35, "screening": 0.137, "electrons": "18 σ, 15 π, 4 δ", "spin": 1, "S²": 0.78, "highest_filled_level_eV": -5.61, "dipole_D": 1.61, "starts_tried": 9}, {"distance_Å": 0.4, "screening": 0.107, "electrons": "18 σ, 15 π, 4 δ", "spin": 1, "S²": 0.78, "highest_filled_level_eV": -5.85, "dipole_D": 0.95, "starts_tried": 9}, {"distance_Å": 0.45, "screening": 0.0845, "electrons": "18 σ, 15 π, 4 δ", "spin": 1, "S²": 0.78, "highest_filled_level_eV": -6.11, "dipole_D": 0.27, "starts_tried": 7}, {"distance_Å": 0.5, "screening": 0.0674, "electrons": "18 σ, 15 π, 4 δ", "spin": 1, "S²": 0.77, "highest_filled_level_eV": -6.3, "dipole_D": -0.39, "next_configuration_eV": 0.82, "starts_tried": 6}, {"distance_Å": 0.6, "screening": 0.0447, "electrons": "18 σ, 15 π, 4 δ", "spin": 1, "S²": 0.76, "highest_filled_level_eV": -5.97, "dipole_D": -1.55, "next_configuration_eV": 0.02, "starts_tried": 6}, {"distance_Å": 0.7, "screening": 0.0312, "electrons": "17 σ, 16 π, 4 δ", "spin": 1, "S²": 0.78, "highest_filled_level_eV": -5.12, "dipole_D": -1.38, "next_configuration_eV": 0.12, "starts_tried": 6}, {"distance_Å": 0.8, "screening": 0.0224, "electrons": "18 σ, 15 π, 4 δ", "spin": 1, "S²": 0.76, "highest_filled_level_eV": -5.01, "dipole_D": -2.82, "next_configuration_eV": 0.41, "starts_tried": 9}, {"distance_Å": 0.9, "screening": 0.0158, "electrons": "18 σ, 15 π, 4 δ", "spin": 1, "S²": 0.76, "highest_filled_level_eV": -4.27, "dipole_D": -2.71, "starts_tried": 10}, {"distance_Å": 1.0, "screening": 0.0109, "electrons": "18 σ, 15 π, 4 δ", "spin": 1, "S²": 0.76, "highest_filled_level_eV": -3.88, "dipole_D": -2.34, "starts_tried": 11}, {"distance_Å": 1.1, "screening": 0.00735, "electrons": "18 σ, 15 π, 4 δ", "spin": 1, "S²": 0.78, "highest_filled_level_eV": -3.77, "dipole_D": -1.97, "next_configuration_eV": 0.37, "starts_tried": 19}, {"distance_Å": 1.2, "screening": 0.00492, "electrons": "18 σ, 16 π, 3 δ", "spin": 1, "S²": 0.8, "highest_filled_level_eV": -3.95, "dipole_D": -1.95, "spin_in_other_methods": {"Hartree–Fock": 3}, "next_configuration_eV": 0.07, "starts_tried": 18}, {"distance_Å": 1.3, "screening": 0.00325, "electrons": "18 σ, 16 π, 3 δ", "spin": 1, "S²": 0.88, "highest_filled_level_eV": -3.94, "dipole_D": -1.85, "spin_in_other_methods": {"Hartree–Fock": 3}, "next_configuration_eV": 0.27, "starts_tried": 19}, {"distance_Å": 1.4, "screening": 0.00217, "electrons": "18 σ, 16 π, 3 δ", "spin": 1, "S²": 1.06, "highest_filled_level_eV": -3.91, "dipole_D": -1.93, "spin_in_other_methods": {"Hartree–Fock": 3}, "next_configuration_eV": 0.22, "starts_tried": 18}, {"distance_Å": 1.5, "screening": 0.00147, "electrons": "19 σ, 15 π, 3 δ", "spin": 3, "S²": 3.76, "highest_filled_level_eV": -4.02, "dipole_D": -3.07, "spin_in_other_methods": {"LDA": 1, "ωB97M-V": 1, "MP2": 1, "CCSD(T)": 1}, "next_configuration_eV": 0.02, "starts_tried": 19}, {"distance_Å": 1.6, "screening": 0.000971, "electrons": "19 σ, 15 π, 3 δ", "spin": 3, "S²": 3.76, "highest_filled_level_eV": -4.21, "dipole_D": -2.79, "spin_in_other_methods": {"LDA": 1, "MP2": 1}, "next_configuration_eV": 0.18, "starts_tried": 19}, {"distance_Å": 1.8, "screening": 0.000435, "electrons": "19 σ, 15 π, 3 δ", "spin": 3, "S²": 3.76, "highest_filled_level_eV": -4.31, "dipole_D": -2.28, "next_configuration_eV": 0.18, "starts_tried": 24}, {"distance_Å": 2.0, "screening": 0.000208, "electrons": "19 σ, 15 π, 3 δ", "spin": 3, "S²": 3.76, "highest_filled_level_eV": -4.2, "dipole_D": -1.81, "next_configuration_eV": 0.11, "starts_tried": 24}, {"distance_Å": 2.2, "screening": 0.000105, "electrons": "19 σ, 15 π, 3 δ", "spin": 3, "S²": 3.76, "highest_filled_level_eV": -4.15, "dipole_D": -1.39, "next_configuration_eV": 0.08, "starts_tried": 25}, {"distance_Å": 2.4, "screening": 5.47e-05, "electrons": "19 σ, 15 π, 3 δ", "spin": 3, "S²": 3.76, "highest_filled_level_eV": -4.14, "dipole_D": -1.03, "next_configuration_eV": 0.06, "starts_tried": 21}, {"distance_Å": 2.6, "screening": 2.71e-05, "electrons": "19 σ, 15 π, 3 δ", "spin": 3, "S²": 3.76, "highest_filled_level_eV": -4.15, "dipole_D": -0.74, "next_configuration_eV": 0.06, "starts_tried": 22}]}, "convergence_with_the_basis": [{"distance_Å": 0.25, "r²SCAN_eV": {"double_zeta": 3339.6, "triple_zeta": 3295.4, "quadruple_zeta": 3293.7}, "triple_over_quadruple_in_%": 0.1}, {"distance_Å": 0.6, "r²SCAN_eV": {"double_zeta": 296.2, "triple_zeta": 289.7, "quadruple_zeta": 289.1}, "triple_over_quadruple_in_%": 0.2}, {"distance_Å": 1.1, "r²SCAN_eV": {"double_zeta": 26.28, "triple_zeta": 25.97, "quadruple_zeta": 25.96}, "triple_over_quadruple_in_%": 0.0}, {"distance_Å": 1.6, "r²SCAN_eV": {"double_zeta": 2.398, "triple_zeta": 2.359, "quadruple_zeta": 2.366}, "triple_over_quadruple_in_%": -0.3}], "against_VASP": {"about": "How close VASP's PAW files can come. These are other runs than those above: r²SCAN without spin and with Fermi smearing of 0.3 eV, for the pair and its atoms, so that both codes treat spin and occupations alike. The values are free energies. VASP had its PBE-made files, a cubic box of 11 Å and the stated cutoff. Its error is against PySCF with all electrons, and includes those of its frozen cores, its overlapping spheres, its cutoff and its box, and that of PySCF's basis. The box's reached 3.5% in tests with Cs, at 3 eV. VASP's error is given as a percentage only where the all-electron repulsion is over 3 eV. A null is a run that didn't converge or finish, as VASP's may not where its spheres overlap far.", "values": [{"distance_Å": 0.7, "all_electrons_eV": 171.6, "VASP_eV": {"Ne and Co at 400 eV": 128.9, "Ne and Co_pv at 400 eV": 212.0, "Ne_GW and Co_sv_GW at 900 eV": 261.6}, "error_in_%": {"Ne and Co at 400 eV": -24.9, "Ne and Co_pv at 400 eV": 23.6, "Ne_GW and Co_sv_GW at 900 eV": 52.4}}, {"distance_Å": 0.8, "all_electrons_eV": 107.0, "VASP_eV": {"Ne and Co at 400 eV": 80.33, "Ne and Co_pv at 400 eV": 118.8, "Ne_GW and Co_sv_GW at 900 eV": 144.2}, "error_in_%": {"Ne and Co at 400 eV": -24.9, "Ne and Co_pv at 400 eV": 11.1, "Ne_GW and Co_sv_GW at 900 eV": 34.8}}, {"distance_Å": 0.9, "all_electrons_eV": 66.72, "VASP_eV": {"Ne and Co at 400 eV": 51.1, "Ne and Co_pv at 400 eV": 66.55, "Ne_GW and Co_sv_GW at 900 eV": 79.88}, "error_in_%": {"Ne and Co at 400 eV": -23.4, "Ne and Co_pv at 400 eV": -0.3, "Ne_GW and Co_sv_GW at 900 eV": 19.7}}, {"distance_Å": 1.0, "all_electrons_eV": 40.8, "VASP_eV": {"Ne and Co at 400 eV": 32.82, "Ne and Co_pv at 400 eV": 38.47, "Ne_GW and Co_sv_GW at 900 eV": 44.93}, "error_in_%": {"Ne and Co at 400 eV": -19.6, "Ne and Co_pv at 400 eV": -5.7, "Ne_GW and Co_sv_GW at 900 eV": 10.1}}, {"distance_Å": 1.1, "all_electrons_eV": 24.49, "VASP_eV": {"Ne and Co at 400 eV": 20.96, "Ne and Co_pv at 400 eV": 23.22, "Ne_GW and Co_sv_GW at 900 eV": 25.68}, "error_in_%": {"Ne and Co at 400 eV": -14.4, "Ne and Co_pv at 400 eV": -5.2, "Ne_GW and Co_sv_GW at 900 eV": 4.9}}, {"distance_Å": 1.2, "all_electrons_eV": 14.47, "VASP_eV": {"Ne and Co at 400 eV": 13.11, "Ne and Co_pv at 400 eV": 14.36, "Ne_GW and Co_sv_GW at 900 eV": 14.86}, "error_in_%": {"Ne and Co at 400 eV": -9.4, "Ne and Co_pv at 400 eV": -0.8, "Ne_GW and Co_sv_GW at 900 eV": 2.7}}, {"distance_Å": 1.3, "all_electrons_eV": 8.457, "VASP_eV": {"Ne and Co at 400 eV": 8.046, "Ne and Co_pv at 400 eV": 8.856, "Ne_GW and Co_sv_GW at 900 eV": 8.663}, "error_in_%": {"Ne and Co at 400 eV": -4.9, "Ne and Co_pv at 400 eV": 4.7, "Ne_GW and Co_sv_GW at 900 eV": 2.4}}, {"distance_Å": 1.4, "all_electrons_eV": 4.92, "VASP_eV": {"Ne and Co at 400 eV": 4.87, "Ne and Co_pv at 400 eV": 5.351, "Ne_GW and Co_sv_GW at 900 eV": 5.058}, "error_in_%": {"Ne and Co at 400 eV": -1.0, "Ne and Co_pv at 400 eV": 8.8, "Ne_GW and Co_sv_GW at 900 eV": 2.8}}, {"distance_Å": 1.5, "all_electrons_eV": 2.88, "VASP_eV": {"Ne and Co at 400 eV": 2.939, "Ne and Co_pv at 400 eV": 3.178, "Ne_GW and Co_sv_GW at 900 eV": 2.96}}, {"distance_Å": 1.6, "all_electrons_eV": 1.722, "VASP_eV": {"Ne and Co at 400 eV": 1.785, "Ne and Co_pv at 400 eV": 1.874, "Ne_GW and Co_sv_GW at 900 eV": 1.76}}, {"distance_Å": 1.8, "all_electrons_eV": 0.7, "VASP_eV": {"Ne and Co at 400 eV": 0.739, "Ne and Co_pv at 400 eV": 0.75, "Ne_GW and Co_sv_GW at 900 eV": 0.708}}, {"distance_Å": 2.0, "all_electrons_eV": 0.352, "VASP_eV": {"Ne and Co at 400 eV": 0.373, "Ne and Co_pv at 400 eV": 0.373, "Ne_GW and Co_sv_GW at 900 eV": 0.357}}]}, "notes_on_the_results": {"doubts": ["At 1.6, 1.8 Å a coupled-cluster amplitude is over 0.25, so one determinant describes the pair poorly, and MP2 and CCSD(T) are less sure there."]}, "run_times": ["a free atom's levels in PySCF, in r²SCAN and then Hartree–Fock, to choose its frozen core, 2 runs (1 atoms): 2 to 7 s each on 16 vCPUs (AMD EPYC).", "all-electron runs of a free atom in PySCF: a search of its configurations in r²SCAN, and then LDA, PBE0, ωB97M-V, Hartree–Fock, MP2 and CCSD(T), 2 runs (1 atoms): 5 to 145 s each on 16 vCPUs (AMD EPYC).", "all-electron runs of the pair at each distance in PySCF: a search of its configurations in r²SCAN, and then LDA, PBE0, ωB97M-V, Hartree–Fock, MP2 and CCSD(T) (2 atoms): 3,295 s on 16 vCPUs (AMD EPYC).", "a search of the pair's configurations, in all-electron Hartree–Fock in PySCF (2 atoms): 638 s on 16 vCPUs (AMD EPYC).", "all-electron runs of a free atom in PySCF, from each high-spin filling of its s and d orbitals: r²SCAN, LDA, PBE0, ωB97M-V, Hartree–Fock, MP2 and CCSD(T) (1 atoms): 175 s on 16 vCPUs (AMD EPYC).", "all-electron r²SCAN single points without spin in PySCF, of the pair and its atoms (2 atoms): 59 s on 16 vCPUs (AMD EPYC)."]}